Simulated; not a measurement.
{"formula": "Bi12TiO20", "space_group": "I23", "property": "the elastic constants, and the bulk, shear and Young's moduli", "method": {"name": "small strains, starting from the crystal as relaxed in r²SCAN+D3", "program": "our DFT code", "run_in": "r²SCAN+D3", "as_run": ["Our DFT code strained the relaxed crystal, in r²SCAN+D3."], "in_general": "The cell is strained slightly along each independent direction, its atoms are relaxed, and the elastic constants are read from the stresses, in the ground state's own method and magnetic order. The moduli are Hill's means for a dense polycrystal at 0 K. They say how a perfect crystal gives at first, and nothing of when it yields or breaks. Our DFT code, VASP or ABINIT gives the forces and stresses, and our own scripts fit the constants to them. Outside our DFT code they also relax the atoms, and they correct VASP's stress for its cutoff."}, "notes": ["Our DFT code strained the relaxed crystal, in r²SCAN+D3."], "structure": {"cell": {"a": 10.15}, "sites": [["Bi", "24f", 0.0151, 0.176, 0.3193], ["Ti", "2a", 0, 0, 0], ["O", "8c", 0.193, 0.193, 0.193], ["O", "8c", 0.3963, 0.3963, 0.3963], ["O", "24f", 0.0127, 0.3665, 0.7503]], "relaxed_in": "r²SCAN+D3", "starting_structure": "a calculated one from the Materials Project"}, "values": {"bulk_modulus_in_GPa": 66, "shear_modulus_in_GPa": 35, "Young's_modulus_in_GPa": 89}, "notes_on_the_results": {"notes": ["Elastic constants in GPa (atoms relaxed under strains of about 1%): C₁₁ = 136, C₁₂ = 30.5, C₄₄ = 26.5.", "A polycrystal, by Hill's mean: bulk modulus 65.7 GPa, shear modulus 35.1 GPa, Young's modulus 89.3 GPa, Poisson's ratio 0.27."]}, "run_times": {"this_calculation": ["Our DFT code, r²SCAN+D3 relaxation in a fixed cell for the elastic constants, 3 runs (33 atoms, 32 k-points): from 25 s (1 step) to 3.1 min (11 steps) on 16 vCPUs (AMD EPYC), summing to 4.7 min."]}}